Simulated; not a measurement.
{"formula": "W6Mo5Fe", "space_group": "P-1", "property": "plasma frequency and Fermi velocity", "method": {"name": "r²SCAN", "program": "The DFT code and BoltzTraP2 26.3.1", "known_error": "In our tests on 28 metals, its plasma frequencies missed the measured ones by 13% in the median and were mostly too high, most of all in the magnets Fe and FeSn, at 1.7 and 2.6 times the measured."}, "notes": ["BoltzTraP2 interpolated the bands from 2308 irreducible k-points. The sums over the Fermi surface are at 300 K, without spin–orbit coupling. The plasma frequency is Drude's, unscreened. All electrons are taken to have one mean free path λ, which isn't calculated. Correlations that make electrons heavier are left out.", "These are the figures of the magnetic order that is given, and can change much with that order.", "The remaining notes are on the crystal's structure and ground state.", "r²SCAN puts the magnetic metals Cr, Fe and Co too low in energy beside many of their compounds, so one that has been made can seem unstable, most of all where that element is among its competing phases.", "r²SCAN can give a metal moments that are too large, or that the real one lacks, and can choose the wrong order."], "values": {"plasma_frequency_eV": 4.29, "rms_fermi_velocity_1e5_m_per_s": 5.2, "resistivity_times_mean_free_path_1e-16_ohm_m2": 15.0, "lowest_plasma_frequency_eV": 3.57, "highest_plasma_frequency_eV": 4.82, "resistivity_times_mean_free_path_along_best_axis_1e-16_ohm_m2": 11.8, "resistivity_times_mean_free_path_along_worst_axis_1e-16_ohm_m2": 20.9}, "structure": {"cell": {"a": 5.214, "b": 5.449, "c": 6.848, "alpha": 82.47, "beta": 78.04, "gamma": 79.9}, "sites": [["W", "2i", 0.1643, 0.0866, 0.3305], ["W", "2i", 0.166, 0.5832, 0.3321], ["W", "2i", 0.4975, 0.7479, 0.9997], ["Mo", "1a", 0, 0, 0], ["Mo", "2i", 0.3309, 0.169, 0.6691], ["Mo", "2i", 0.333, 0.6671, 0.6672], ["Fe", "1c", 0, 0.5, 0]], "relaxed_in": "r²SCAN", "starting_structure": "a calculated one from the Alexandria database"}, "ground_state": {"method": "r²SCAN", "program": "dft", "energy_above_hull_meV_per_atom": 64, "magnetic_order": "antiferromagnetic"}, "notes_on_the_results": {"notes": ["The plasma frequency is 4.82 eV at 5° from b, 4.38 at 6° from the normal to the bc plane and 3.57 at 7° from the normal to the ab plane, with a root mean square of 4.29. On their own k-mesh, these sums have 0.40 states per eV and atom at the Fermi level.", "The resistivity times λ is 11.8 × 10⁻¹⁶ Ω m² at 4° from b, 14.8 at 7° from the normal to the bc plane and 20.9 at 5° from the normal to the ab plane, with a harmonic mean of 15.0."]}, "run_times": {"this_property": ["r²SCAN single point with band energies, 21 runs (24 atoms, 270 k-points, spin-polarised): from 83 s (bands at 256 k-points) to 5.5 min (bands at 160 k-points) on 16 vCPUs, summing to 68 min.", "BoltzTraP2, band interpolation and Boltzmann transport, 4 runs (24 atoms): from 8 s (32 bands, 121 irreducible k-points) to 39 s (34 bands, 2,308 irreducible k-points) on 4 vCPUs (AMD EPYC), summing to 66 s.", "Together these used 18 vCPU-hours."]}}